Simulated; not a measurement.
{"formula": "Fe2RhCu", "space_group": "I4/mmm", "property": "Bader charges", "method": {"name": "r²SCAN, with Bader's analysis of the density", "program": "our DFT code", "known_error": "In our tests on over 100 crystals, our DFT code's and VASP's mean charges of an element differed by 0.01 e in the median, and by about 0.3 e at most, in perchlorates, where our DFT code's match a calculation with all the electrons."}, "notes": ["A Bader charge is not an oxidation state: in a salt it's usually smaller, and in an alloy it also counts how the atoms share the space.", "Our own script averages the atoms' charges, and gives any maximum of the density on a bond between two like atoms of a non-metal or metalloid to those atoms.", "Electrons between the atoms, as in an electride, count as an atom's unless the density has a maximum there.", "The remaining notes are on the crystal's structure and ground state.", "r²SCAN puts the magnetic metals Cr, Fe and Co too low in energy beside many of their compounds, so one that has been made can seem unstable, most of all where that element is among its competing phases.", "r²SCAN can give a metal moments that are too large, or that the real one lacks, and can choose the wrong order."], "caution": "The crystal's structure or ground state is in some doubt; see the notes after the results.", "structure": {"cell": {"a": 3.7, "c": 7.32}, "sites": [["Fe", "4d", 0, 0.5, 0.25], ["Rh", "2a", 0, 0, 0], ["Cu", "2b", 0, 0, 0.5]], "relaxed_in": "r²SCAN", "starting_structure": "a calculated one from the Alexandria database"}, "values": {"mean_charges_e": {"Fe": 0.44, "Rh": -0.75, "Cu": -0.14}, "mean_basin_volumes_Å3": {"Fe": 10.9, "Rh": 16.5, "Cu": 11.7}}, "ground_state": {"method": "r²SCAN", "program": "our DFT code", "energy_above_hull_meV_per_atom": 105, "magnetic_order": "ferromagnetic"}, "notes_on_the_results": {"notes": ["The remaining notes are on the crystal's structure and ground state.", "The ground state leaves out spin–orbit coupling, which is strong on Rh, and can change or remove the moments, and with them the order and any gap."]}, "run_times": {"this_property": ["Our DFT code, r²SCAN single point with Bader charges (4 atoms, 4,500 k-points, spin-polarised): 92 s on 4 vCPUs (AMD EPYC)."]}}